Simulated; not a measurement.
{"conductor": "Mo (bcc)", "boundary": "Σ3 (111)[1-10] symmetric tilt boundary", "disorientation_deg": 60.0, "guest": "F", "series": ["The resistance that guests add to the Σ3 (111)[1-10] symmetric tilt boundary of Mo (bcc)", "The resistance that F adds to conductors' grain boundaries"], "method": "Landauer transmission at zero bias between two semi-infinite perfect crystals, from plane-wave PAW DFT in our DFT code, in r²SCAN, PBEsol and LAK (the meta-GGA of Lebeda, Aschebrock and Kümmel), all on one structure. The junction's potential comes from a slab of 54 atoms, with about 15 Å or more of each crystal, k-points that span 38 Å or more, a Gaussian smearing of 0.1 eV and no search for lower electronic states. Each crystal's potential comes from a bulk run of its own. The plane waves fade out smoothly around 570 eV in r²SCAN, 510 eV in PBEsol and 570 eV in LAK. The conductance per area, G, is averaged over the electrons' energies at 300 K, with the atoms at rest, and is summed over 1,550 inequivalent k-points in r²SCAN, which the program refined. With G₁ and G₂ the perfect crystals' ballistic conductances, the specific resistance is 1/G − (1/G₁ + 1/G₂)/2, a formula that takes the arriving electrons' directions to be randomised. 1 fΩ m² is 10⁻¹⁵ Ω m². Those sizes and methods are of the cell with 5.82 guests per nm². The clean boundary has the same cutoffs, in its own repeat.", "structure_found_by": "The clean boundary is flat, ordered and at 0 K. 2,861 trials on interatomic potentials, ranked by the learned potential PET-MAD, proposed its forms. r²SCAN relaxed the best in a periodic bicrystal, whose boundaries are about 14 Å apart, and this is the lowest that ended soundly, or the simplest that ties with it. It was then set between two perfect crystals at r²SCAN's lattice, which were held at the offset of that bicrystal's grains, and r²SCAN relaxed the 19 Å between them again, in a slab with about 7 Å or more of each. At 1.45 guests per nm², a learned potential proposed the guest's sites, r²SCAN relaxed 10 of them, and the lowest sound one was taken. Each denser cell starts from that site in a smaller repeat, with no new search, so it needn't be the lowest form at its coverage, and whether it would form wasn't calculated. Every cell was relaxed as a bicrystal with guests at one of its two boundaries, whose grains could part and slide, and then between perfect crystals as the clean one was. The guests are an ordered array, and not a random one. The dilute guest had no moment over 0.1 μB, so no cell has spin.", "tests": "On 15 ordered grain boundaries in 11 conductors, 25 Å of each crystal in the slab changed the resistance by at most 0.5%. Relaxing a region about 10 Å thicker around each of those boundaries changed its resistance by at most 2%. As a second code, SIESTA with TBtrans repeated 200 of our smaller ordered boundaries in PBEsol, on the same structures and by the same formula. Of those, 95 had a guest, and 183 were drawn at random. It gave no result on 2 more. Our DFT code's whole resistance differed from SIESTA's by a median 1.3%, and by at most 20%. In seven null tests, in which the guest was the host's own atom in a shaken supercell, the resistance came within 1.5% of the clean boundary's, and our margin for a real change is twice that. Without the refined run, what the guests add in the main method moved by a median 0.2% of the clean boundary's resistance, and by at most 3%, in 51 cells of 19 cases. A null test at copper's coherent twin was then 3.6% off, so without that run the margin is 7% at a boundary that reflects under a tenth.", "lab_check": "We found no usable measurement of what a known amount of an impurity adds to a boundary's resistance. On elemental metals' clean boundaries this method missed its lab check, as in earlier studies, since real polycrystals resisted up to several times as much.", "the_dilute_site": {"about": "In r²SCAN, PBEsol and RPBE, on r²SCAN's structures, scaled to each method's lattice, at a fixed length and at 0 K. A negative energy favours the boundary over the guest's lowest site in the bulk. In 20 tests, twice the area moved such an energy by about 0.04 eV on average (3 to 6% of the mean size), and by 0.2 eV at most. The lab check above isn't of these energies.", "sort": "an added atom", "distance_from_the_boundary's_plane_A": 0.01, "segregation_energy_eV": {"r²SCAN": -2.43, "PBEsol": -2.26, "RPBE": -2.07}}, "by_coverage": [{"guests_per_nm2": 1.45, "guests'_spacing_along_their_rows_and_between_those_A": [8.9, 7.7], "doubts": ["Some of these results are doubtful; see the notes after them."], "results": {"r²SCAN": {"specific_resistance_fOhm_m2": 0.824, "conductance_per_fOhm_m2": 0.6058, "perfect_crystal's_ballistic_conductance_per_fOhm_m2": 1.21, "percent_of_channels_reflected": 49.9, "program's_estimate_of_the_k_sum's_error_in_the_conductance_percent": 0.8}, "PBEsol": {"specific_resistance_fOhm_m2": 0.803, "conductance_per_fOhm_m2": 0.6242, "perfect_crystal's_ballistic_conductance_per_fOhm_m2": 1.25, "percent_of_channels_reflected": 50.1, "program's_estimate_of_the_k_sum's_error_in_the_conductance_percent": 0.7}, "LAK": {"specific_resistance_fOhm_m2": 0.856, "conductance_per_fOhm_m2": 0.5824, "perfect_crystal's_ballistic_conductance_per_fOhm_m2": 1.16, "percent_of_channels_reflected": 49.9, "program's_estimate_of_the_k_sum's_error_in_the_conductance_percent": 0.9}}, "clean_boundary's_specific_resistance_fOhm_m2": {"r²SCAN": 0.785, "PBEsol": 0.771, "LAK": 0.807}, "added_resistance_fOhm_m2": {"r²SCAN": 0.039, "PBEsol": 0.032, "LAK": 0.049}, "added_as_percent_of_the_clean": {"r²SCAN": 5, "PBEsol": 4, "LAK": 6}, "agreement": "All 3 methods with a value have it raise the resistance, by 4% to 6%.", "in_r²SCAN": {"guest's_neighbours_within_1.25_times_its_shortest_bonds_A": {"Mo": [2.22, 2.22, 2.24, 2.24, 2.4, 2.41]}, "widening_over_the_clean_boundary_A": 0.13, "grains'_slide_from_the_start_A": 0.26, "largest_change_in_a_distance_under_3.5_A_from_the_start_A": 0.12, "guest's_Bader_charge_e": -0.82}, "notes_on_the_results": {"doubts": ["In r²SCAN and PBEsol and LAK this cell or the clean one lacks the second, refined self-consistent run, so their difference is less sure."]}}, {"guests_per_nm2": 2.91, "guests'_spacing_along_their_rows_and_between_those_A": [4.5, 7.7], "doubts": ["Some of these results are doubtful; see the notes after them."], "results": {"r²SCAN": {"specific_resistance_fOhm_m2": 0.87, "conductance_per_fOhm_m2": 0.5896, "perfect_crystal's_ballistic_conductance_per_fOhm_m2": 1.21, "percent_of_channels_reflected": 51.3, "program's_estimate_of_the_k_sum's_error_in_the_conductance_percent": 0.8}, "PBEsol": {"specific_resistance_fOhm_m2": 0.849, "conductance_per_fOhm_m2": 0.6069, "perfect_crystal's_ballistic_conductance_per_fOhm_m2": 1.25, "percent_of_channels_reflected": 51.5, "program's_estimate_of_the_k_sum's_error_in_the_conductance_percent": 0.8}, "LAK": {"specific_resistance_fOhm_m2": 0.902, "conductance_per_fOhm_m2": 0.5675, "perfect_crystal's_ballistic_conductance_per_fOhm_m2": 1.16, "percent_of_channels_reflected": 51.2, "program's_estimate_of_the_k_sum's_error_in_the_conductance_percent": 0.9}}, "clean_boundary's_specific_resistance_fOhm_m2": {"r²SCAN": 0.785, "PBEsol": 0.771, "LAK": 0.807}, "added_resistance_fOhm_m2": {"r²SCAN": 0.085, "PBEsol": 0.078, "LAK": 0.095}, "added_as_percent_of_the_clean": {"r²SCAN": 11, "PBEsol": 10, "LAK": 12}, "agreement": "All 3 methods with a value have it raise the resistance, by 10% to 12%.", "in_r²SCAN": {"guest's_neighbours_within_1.25_times_its_shortest_bonds_A": {"Mo": [2.22, 2.22, 2.27, 2.27, 2.29, 2.59]}, "widening_over_the_clean_boundary_A": 0.21, "grains'_slide_from_the_start_A": 0.3, "largest_change_in_a_distance_under_3.5_A_from_the_start_A": 0.16, "guest's_Bader_charge_e": -0.82}, "notes_on_the_results": {"doubts": ["In r²SCAN and PBEsol and LAK this cell or the clean one lacks the second, refined self-consistent run, so their difference is less sure."]}}, {"guests_per_nm2": 5.82, "guests'_spacing_along_their_rows_and_between_those_A": [4.5, 3.9], "doubts": ["Some of these results are doubtful; see the notes after them."], "results": {"r²SCAN": {"specific_resistance_fOhm_m2": 0.982, "conductance_per_fOhm_m2": 0.553, "perfect_crystal's_ballistic_conductance_per_fOhm_m2": 1.21, "percent_of_channels_reflected": 54.3, "program's_estimate_of_the_k_sum's_error_in_the_conductance_percent": 0.7}, "PBEsol": {"specific_resistance_fOhm_m2": 0.985, "conductance_per_fOhm_m2": 0.5602, "perfect_crystal's_ballistic_conductance_per_fOhm_m2": 1.25, "percent_of_channels_reflected": 55.2, "program's_estimate_of_the_k_sum's_error_in_the_conductance_percent": 0.7}, "LAK": {"specific_resistance_fOhm_m2": 1.03, "conductance_per_fOhm_m2": 0.5277, "perfect_crystal's_ballistic_conductance_per_fOhm_m2": 1.16, "percent_of_channels_reflected": 54.6, "program's_estimate_of_the_k_sum's_error_in_the_conductance_percent": 0.8}}, "clean_boundary's_specific_resistance_fOhm_m2": {"r²SCAN": 0.785, "PBEsol": 0.771, "LAK": 0.807}, "added_resistance_fOhm_m2": {"r²SCAN": 0.197, "PBEsol": 0.214, "LAK": 0.228}, "added_as_percent_of_the_clean": {"r²SCAN": 25, "PBEsol": 28, "LAK": 28}, "agreement": "All 3 methods with a value have it raise the resistance, by 25% to 28%.", "in_r²SCAN": {"guest's_neighbours_within_1.25_times_its_shortest_bonds_A": {"Mo": [2.26, 2.26, 2.3, 2.3, 2.34, 2.34]}, "widening_over_the_clean_boundary_A": 0.31, "grains'_slide_from_the_start_A": 0.29, "largest_change_in_a_distance_under_3.5_A_from_the_start_A": 0.25, "guest's_Bader_charge_e": -0.81}, "notes_on_the_results": {"doubts": ["In r²SCAN and PBEsol and LAK this cell or the clean one lacks the second, refined self-consistent run, so their difference is less sure.", "In the transmission's longer slab r²SCAN leaves a force of 0.10 eV/Å on a relaxed atom."]}}], "the_boundary": {"about": "In r²SCAN, for the clean boundary in the periodic bicrystal. A bond joins atoms within 3.8 Å. An atom is disturbed if its neighbours lie, as a root mean square, over a tenth of the shortest bond from their places in either grain.", "lattice_constants_A": [3.151, 3.151, 3.151], "energy_J_m2": 2.026, "excess_volume_A3_per_A2": 0.26, "repeat's_area_A2": 17.2, "the_boundary's_plane_is": "no mirror or glide plane", "disturbed_atoms_per_nm2": 29.1, "net_bonds_missing_per_nm2": 23.3, "shortest_distances_A": {"bicrystal": {"Mo–Mo": 2.44}, "bulk": {"Mo–Mo": 2.73}}}, "structure_at_5.82_guests_per_nm2": {"guest's_place_among_the_atoms_between_counted_from_0": 11, "repeat_in_the_plane_A": [[4.4559, 0.0, 0.0], [2.2279, 3.8589, 0.0]], "lower_crystal": {"fills_the_heights_below_A": 4.238, "vectors_A": [[2.2279, -3.8589, 0.0], [4.4559, 0.0, 0.0], [2.2279, -1.2863, 0.9096]], "atoms_A": [["Mo", 1.121, 0.645, 6.512]]}, "atoms_between_A": [["Mo", 5.578, 3.218, 4.696], ["Mo", 3.346, 1.929, 5.594], ["Mo", 1.122, 0.645, 6.506], ["Mo", 5.575, 3.216, 7.419], ["Mo", 3.354, 1.934, 8.334], ["Mo", 1.119, 0.643, 9.246], ["Mo", 5.582, 3.22, 10.144], ["Mo", 3.331, 1.92, 11.087], ["Mo", 1.168, 0.671, 11.933], ["Mo", 5.526, 3.188, 12.762], ["Mo", 3.175, 1.83, 14.069], ["F", 0.439, 0.251, 14.069], ["Mo", 5.527, 3.188, 15.376], ["Mo", 1.168, 0.671, 16.205], ["Mo", 3.331, 1.92, 17.051], ["Mo", 5.583, 3.22, 17.994], ["Mo", 1.119, 0.643, 18.892], ["Mo", 3.355, 1.934, 19.804], ["Mo", 5.576, 3.216, 20.719], ["Mo", 1.123, 0.646, 21.633], ["Mo", 3.347, 1.93, 22.544], ["Mo", 5.579, 3.218, 23.443]], "upper_crystal": {"fills_the_heights_above_A": 23.901, "vectors_A": [[-2.2279, 3.8589, 0.0], [-4.4559, 0.0, 0.0], [-2.2279, 1.2863, 0.9096]], "atoms_A": [["Mo", 5.578, 3.217, 20.717]]}}, "run_times": ["r²SCAN relaxation between two leads, in our DFT code, 2 runs (37 to 38 atoms): 53 to 97 s each on 16 vCPUs (AMD EPYC).", "r²SCAN relaxation of a bicrystal and its third vector, in our DFT code, 2 runs (120 to 121 atoms): 21 to 22 s each on one H200.", "r²SCAN relaxation between two leads, in our DFT code (149 atoms): 26 s on one H100.", "r²SCAN transmission in our DFT code (213 atoms): 429 s on one H100.", "PBEsol transmission in our DFT code (213 atoms): 334 s on one H200.", "LAK transmission in our DFT code (213 atoms): 444 s on one H200.", "r²SCAN transmission in our DFT code, 2 runs (53 to 54 atoms): 779 to 1,956 s each on 16 vCPUs (AMD EPYC).", "PBEsol transmission in our DFT code, 2 runs (53 to 54 atoms): 728 to 778 s each on 16 vCPUs (AMD EPYC).", "LAK transmission in our DFT code, 2 runs (53 to 54 atoms): 1,013 to 1,828 s each on 16 vCPUs (AMD EPYC).", "r²SCAN relaxation of a bicrystal and its third vector, in our DFT code, 4 runs (30 to 61 atoms): 78 to 256 s each on 16 vCPUs (AMD EPYC).", "r²SCAN relaxation between two leads, in our DFT code (75 atoms): 21 s on one H200.", "r²SCAN transmission in our DFT code (107 atoms): 1,361 s on 32 vCPUs (AMD EPYC).", "PBEsol transmission in our DFT code (107 atoms): 3,538 s on 32 vCPUs (Intel Xeon).", "LAK transmission in our DFT code (107 atoms): 1,313 s on 32 vCPUs (AMD EPYC)."]}